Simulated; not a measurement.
{"title": "HF breaking the Si–O back bond of (*O)₃Si(NH₂), with a neighbouring group of the surface as the proton's relay, on α-cristobalite SiO₂(101) with 4.9 NH₂ per nm²", "sort": "cleavage of a back bond", "process": "chemical etching, by neutral molecules or atoms in a vacuum, with no ions, light or solvent", "equation": "(*O)₃Si(NH₂) + HF(g) → (*O)₂SiF(NH₂) + *OH", "notation": "A star marks an atom that is bound to the rest of the solid, a dot a dangling bond, and (g) one molecule or atom in the gas.", "surface": "α-cristobalite SiO₂(101) with 4.9 NH₂ per nm².", "molecules": ["HF, hydrogen fluoride"], "series": [{"series": "A molecule breaks one of a surface atom's bonds (the etchant: HF; the surface: α-cristobalite SiO₂(101) with 4.9 NH₂ per nm²; the site: 1; the bond: to *O (a back bond); the atom's end groups: (NH₂); the atom's bonds to the solid: 3)", "what_changes": "the proton's relay", "here": "a group of the surface"}, {"series": "A molecule breaks one of a surface atom's bonds (the etchant: HF; the proton's relay: a group of the surface; the surface: α-cristobalite SiO₂(101) with 4.9 NH₂ per nm²; the site: 1; the bond: to *O (a back bond); the atom's bonds to the solid: 3)", "what_changes": "the atom's end groups", "here": "(NH₂)"}, {"series": "A molecule breaks one of a surface atom's bonds (the etchant: HF; the proton's relay: a group of the surface; the atom's end groups: (NH₂); the atom's bonds to the solid: 3; the kind of bond: one to the solid)", "what_changes": "the surface and its site, and where an atom has unlike bonds the one that breaks", "here": "α-cristobalite SiO₂(101) with 4.9 NH₂ per nm²; site 1; (*O)₃Si(NH₂); bond to *O (a back bond)"}], "method": {"slab": "The slab was cut from the bulk crystal, with two sheets of tetrahedra. Its lowest layers are held at the bulk's places, and their cut bonds are capped with H. Its top was annealed with the learned potential PET-MAD-S 1.6, and r²SCAN+rVV10 then chose among several forms. For this record DFT relaxed all but the 40 held atoms of the slab's 120 (Si₃₂N₈H₂₄O₅₆), in a periodic cell of 12.86 by 12.86 Å at 99° (1.63 nm²) that is 25 Å high. The cell's sides and the held atoms' places were set beforehand, with our DFT code, another plane-wave PAW code.", "dft": "Plane-wave PAW DFT in VASP 6.6.1, with a cutoff of 500 eV, the Γ point alone, Gaussian smearing of 0.01 eV and a dipole correction. Each gas is one molecule in a box, at the same cutoff. The PAW datasets are VASP's F_GW_new, H_GW, N_GW_new, O_GW_new and Si, whose projectors are applied in real space on slabs. Structures were converged on r²SCAN+rVV10's own forces, to 0.03 eV/Å unless a doubt says otherwise, by our optimiser, in which a learned potential only chooses the next point. Each energy is then a single point from a fresh start, with its total moment held at a whole number. Where a closed shell on a slab had orbitals that polarise easily, or a narrow gap, a start with opposed moments was tried too, and a triplet if that won, if the gap was narrow or, in r²SCAN+rVV10, if one atom had filled and empty levels close together. A molecule with a small gap was tried at other total moments. Other methods began from r²SCAN+rVV10's moments, and on a slab kept an open shell's total. The lowest state is given, and that search can miss a lower one. The values in HSE06-D3(BJ), rev-vdW-DF2 and RPBE are such single points on r²SCAN+rVV10's structures, and not those methods' own minima or saddles. RPBE has no dispersion term, so can put a state that dispersion binds, as it does a large adsorbed molecule, far too high. Short launches in RPBE start each run, seed its spins, and print the charges of r²SCAN+rVV10's orbitals, which they then hold still. Their energies and forces, of which VASP can warn, aren't used. HSE06's exact exchange is on VASP's coarser grid (PRECFOCK = Fast), which by an estimate puts about 1% of such cases off by 0.02 to 0.05 eV, or over 10% of a small value.", "search": "Paths were searched with the potential PET-MAD (PET-MAD-S 1.6, learned from r²SCAN without spin), with D3(BJ) added. From 3 choices of reacting atoms it relaxed 176 poses with the bonds half made, tried to climb from 26 of them to saddles, and drove the bonds from 16 other starts, and found 21 paths, repeats included. 8 of the lowest paths were then tried in DFT. The record gives one that runs downhill from the gas if there is one, and otherwise the lowest, preferring those without side reactions. Each saddle has a negative curvature in DFT, and was followed down on both sides. A lower path, or another reaction altogether, may exist. Any barrier between the gas and the path's start wasn't searched for in DFT. Beside those counts, a second search from 36 new starts, with another learned potential, offered DFT two further paths. The path that is given came from it. The lowest product was also sought by a second search, from new starts. Paths were only sought at the bonds that have a relay nearby, but products at any of the site's like bonds. Adsorbed forms were then sought again, by 114 relaxations on PET-MAD, this time also keeping those in which a proton passes to a base. Some began on the nearby NH₂ groups, which was only tried for hydrogen halides. DFT relaxed none of the new forms.", "clusters": "A value “on a cluster” is the slab's in HSE06-D3(BJ), plus the named method's less HSE06-D3(BJ)'s on H11FN2O4Si3, which is cut from each structure around the reacting atoms, with H on its 6 cut bonds. A gas is its own cluster. Those runs are PySCF's, all-electron and scalar-relativistic (X2C), with density fitting and no counterpoise correction. The functionals are in x2c-TZVPPall with added diffuse functions, and the VV10 and rVV10 terms are evaluated on densities that were converged without them. CCSD(T) is on restricted Hartree–Fock orbitals in x2c-TZVPPall, with a frozen core, and without the empty natural orbitals that MP2 and HSE06 hardly fill. MP2 adds those orbitals and the step to x2c-QZVPPall with diffuse functions, without extrapolating. Whatever the cluster leaves out, such as most of a molecule's binding by dispersion, stays the hybrid's. As a test of the cut, the change from r²SCAN+rVV10 to HSE06-D3(BJ) in the barrier differs by 0.01 eV between cluster and slab, or 1% of that value. In six steps of deposition, ωB97M-V's values on a cluster lay a mean 0.07 eV (6%) from its values on the whole slab in our DFT code, mostly binding more, and 0.19 eV (25%) for one adsorption.", "zero_point_terms": "They are harmonic, from the vibrations of 14 atoms at and around the reacting bonds, with all the others held. DFT's are from central differences of 0.03 Å, which soften the turning of an X–H, so that a free H₂'s or HF's reads up to about 200i cm⁻¹. "}, "known_errors": ["Where 17 saddles from the same search were set against experiments, mostly for small molecules on silicon and metals, r²SCAN+rVV10's energy from the gas was off by 0.38 eV on average (70% of their mean size), and too low in 16. Against seven measured activation energies of eliminations from silanes, halodisilanes and germanes in the gas, r²SCAN+rVV10 with zero-point terms was off by 0.18 eV on average (8%), and missed our mark on the changes between like reactions (0.28 eV off, or about 100% of their mean size). On those molecules ωB97M-V (7%) and CCSD(T) (5%) met our marks. The highest step of one atom's removal didn't predict the measured activation energies of eight whole etches of Si and SiO₂, and missed our mark. Three of those, all by halogens or their atoms, had a stage for which no path to a stable product was found, and the other five were off by 0.8 eV on average (about 80%). These checks, and any counts of repeated searches, are from calculations in our DFT code, another code. The quickest 26 of 28 steps that were searched afresh in both codes had the same sort of outcome, though in one a search found only a part of the path. Their r²SCAN+rVV10 barriers and other energies differed by a mean 0.018 eV (under 2%), and by at most 0.05 eV but for two reaction energies (0.13 and 0.28 eV), whose searches probably found different products. The other 2 weren't compared.", "In a random 44 steps with a whole barrier, a harder search from another seed moved that by a mean 0.04 eV (3%), and lowered no highest saddle by over 0.05 eV, but in two it found only a barrier 0.3 or 0.5 eV (5 or 48%) higher. Of eight with a partial or stray path, it lowered one by 1.05 eV (75% of those barriers' mean). Of 11 with no barrier, it gave a saddle in one. ", "Energies are electronic ones, extrapolated to no smearing, with no zero-point, thermal or entropy terms and no spin–orbit coupling. They hold for this slab and coverage, and the slab's size wasn't varied for this case.", "A lower adsorbed form may still lie nearby. "], "doubts": ["Some of these results are doubtful; see the notes after them."], "reacting_bonds": {"mechanism_searched": "The reacting Si atom gains F, and the O atom from which it parts gains H. The proton goes by way of a neighbouring group of the surface, which takes it and gives up one of its own.", "site_and_mechanism": "by a relay", "bonds_to_form": ["Si81–F121", "N97–H122", "O57–H101"], "bonds_to_break": ["F121–H122", "N97–H101", "Si81–O57"]}, "outcome": "Two saddles were found on the path.", "values": [{"quantity": "barrier", "definition": "The energy of saddle 2 less that of the adsorbed complex. It's the path's largest rise from a minimum to a later saddle. The path itself starts 0.17 eV above the latter, and no barrier between those two was calculated.", "eV": {"r²SCAN+rVV10": 1.37, "CCSD(T) on a cluster": 1.5, "HSE06-D3(BJ)": 1.47, "rev-vdW-DF2": 1.39, "RPBE": 1.56, "ωB97M-V on a cluster": 1.41}, "agreement": "The slab's 3 methods with dispersion span 0.10 eV, or 7% of r²SCAN+rVV10's value.", "zero_point_term_to_add_eV": {"r²SCAN+rVV10": 0.03}}, {"quantity": "saddle's energy from the gas", "definition": "The energy of saddle 2 less that of the reactants apart. It's negative where the saddle lies below the gas's level.", "eV": {"r²SCAN+rVV10": 0.62, "CCSD(T) on a cluster": 0.82, "HSE06-D3(BJ)": 0.78, "rev-vdW-DF2": 0.72, "RPBE": 1.13, "ωB97M-V on a cluster": 0.71}, "agreement": "The slab's 3 methods with dispersion agree on the sign, and span 0.16 eV, or 26% of r²SCAN+rVV10's value. RPBE, without dispersion, has the same sign as r²SCAN+rVV10.", "zero_point_term_to_add_eV": {"r²SCAN+rVV10": 0.1}}, {"quantity": "reverse barrier", "definition": "The energy of saddle 2 less that of the path's end. It's the largest such rise on the way back from the path's end.", "eV": {"r²SCAN+rVV10": 0.94, "CCSD(T) on a cluster": 0.98, "HSE06-D3(BJ)": 0.94, "rev-vdW-DF2": 0.88, "RPBE": 1.0, "ωB97M-V on a cluster": 0.94}, "agreement": "The slab's 3 methods with dispersion span 0.06 eV, or 6% of r²SCAN+rVV10's value.", "zero_point_term_to_add_eV": {"r²SCAN+rVV10": 0.03}}, {"quantity": "adsorption energy", "definition": "The energy of the adsorbed complex less that of the reactants apart. It's negative where the gas binds, before it reacts. Only places near the reacting sites were searched.", "eV": {"r²SCAN+rVV10": -0.75, "CCSD(T) on a cluster": -0.68, "HSE06-D3(BJ)": -0.69, "rev-vdW-DF2": -0.67, "RPBE": -0.43, "ωB97M-V on a cluster": -0.7}, "agreement": "The slab's 3 methods with dispersion agree on the sign, and span 0.08 eV, or 11% of r²SCAN+rVV10's value. RPBE, without dispersion, has the same sign as r²SCAN+rVV10.", "zero_point_term_to_add_eV": {"r²SCAN+rVV10": 0.07}}, {"quantity": "reaction energy", "definition": "The energy of the path's end less that of the reactants apart. It's negative where the step releases energy. The product is the minimum in which this path ends, and may not be the lowest.", "eV": {"r²SCAN+rVV10": -0.32, "CCSD(T) on a cluster": -0.16, "HSE06-D3(BJ)": -0.16, "rev-vdW-DF2": -0.16, "RPBE": 0.13, "ωB97M-V on a cluster": -0.23}, "agreement": "The slab's 3 methods with dispersion agree on the sign, and span 0.16 eV, or 50% of r²SCAN+rVV10's value. RPBE, without dispersion, has the opposite sign to r²SCAN+rVV10.", "zero_point_term_to_add_eV": {"r²SCAN+rVV10": 0.07}}, {"quantity": "reaction energy to the lowest product found", "definition": "The same equation's energy, to the lowest product found, which another step's search on this surface had reached, and DFT relaxed again here. No path to that product was calculated. This case's series take this value. Its route or site: by a relay. In it O57 is bonded to H101 and Si53; Si81 is bonded to O78, F121, O85 and N109; N97 is bonded to H105, H122 and Si73; H101 is bonded to O57; F121 is bonded to Si81; H122 is bonded to N97.", "eV": {"r²SCAN+rVV10": -0.58, "HSE06-D3(BJ)": -0.42, "rev-vdW-DF2": -0.47, "RPBE": -0.14}, "agreement": "The slab's 3 methods with dispersion agree on the sign, and span 0.16 eV, or 28% of r²SCAN+rVV10's value. RPBE, without dispersion, has the same sign as r²SCAN+rVV10."}], "rate_constants": {"about": "log₁₀ of rates in s⁻¹ over one saddle at one site, by harmonic transition-state theory. Each takes its method's energies, and r²SCAN+rVV10's quantum vibrations of the atoms that the zero-point terms cover, with those under 50 cm⁻¹ raised to that. The spread is that of the methods with dispersion. It isn't the whole error, since tunnelling, other paths, anharmonic motion and the other atoms' entropy are left out. None is given where a barrier is too low for the theory, or from a molecule that the method binds by under 3kT. They haven't been checked against measurements, and aren't rates of growth or etching.", "tables": [{"of": "From the gas over saddle 2. It's for a free site and an ideal gas at 1 Torr, and holds while adsorbed molecules mostly desorb again. None is given where they would mostly fill the site.", "rates": [{"celsius": 250, "log10_per_second": {"r²SCAN+rVV10": -4.6, "CCSD(T) on a cluster": -6.5, "HSE06-D3(BJ)": -6.1, "rev-vdW-DF2": -5.5, "RPBE": -9.5, "ωB97M-V on a cluster": -5.5}, "spread_in_decades": 1.9}, {"celsius": 600, "log10_per_second": {"r²SCAN+rVV10": -1.9, "CCSD(T) on a cluster": -3.0, "HSE06-D3(BJ)": -2.8, "rev-vdW-DF2": -2.4, "RPBE": -4.8, "ωB97M-V on a cluster": -2.4}, "spread_in_decades": 1.1}]}, {"of": "From the adsorbed complex over saddle 2. The molecule can desorb instead, so this doesn't rank gases by how readily they react.", "rates": [{"celsius": 25, "log10_per_second": {"r²SCAN+rVV10": -11.3, "CCSD(T) on a cluster": -13.5, "HSE06-D3(BJ)": -13.0, "rev-vdW-DF2": -11.7, "RPBE": -14.6, "ωB97M-V on a cluster": -12.1}, "spread_in_decades": 2.2}, {"celsius": 250, "log10_per_second": {"r²SCAN+rVV10": -1.1, "CCSD(T) on a cluster": -2.3, "HSE06-D3(BJ)": -2.0, "rev-vdW-DF2": -1.3, "RPBE": -2.9, "ωB97M-V on a cluster": -1.5}, "spread_in_decades": 1.2}, {"celsius": 600, "log10_per_second": {"r²SCAN+rVV10": 4.4, "CCSD(T) on a cluster": 3.6, "HSE06-D3(BJ)": 3.8, "rev-vdW-DF2": 4.2, "RPBE": 3.3, "ωB97M-V on a cluster": 4.1}, "spread_in_decades": 0.8}]}, {"of": "Backwards from the path's end over saddle 2.", "rates": [{"celsius": 25, "log10_per_second": {"r²SCAN+rVV10": -4.4, "CCSD(T) on a cluster": -5.1, "HSE06-D3(BJ)": -4.5, "rev-vdW-DF2": -3.4, "RPBE": -5.4, "ωB97M-V on a cluster": -4.5}, "spread_in_decades": 1.7}, {"celsius": 250, "log10_per_second": {"r²SCAN+rVV10": 2.4, "CCSD(T) on a cluster": 2.0, "HSE06-D3(BJ)": 2.4, "rev-vdW-DF2": 3.0, "RPBE": 1.8, "ωB97M-V on a cluster": 2.4}, "spread_in_decades": 1.0}, {"celsius": 600, "log10_per_second": {"r²SCAN+rVV10": 6.0, "CCSD(T) on a cluster": 5.7, "HSE06-D3(BJ)": 6.0, "rev-vdW-DF2": 6.3, "RPBE": 5.7, "ωB97M-V on a cluster": 6.0}, "spread_in_decades": 0.6}]}]}, "notes": ["Where two minima follow each other on the path, the saddle between them wasn't located. They can differ in conformation or in bonding."], "states": {"about": "All of these are r²SCAN+rVV10's, unless a key names another method. An atom's number is its place in the cell, and a bonded neighbour is any atom within about 1.3 times the sum of the covalent radii, which at a saddle can be a mere contact. Energies count from the surface before the step, with any arriving gas far away. An imaginary wavenumber is from DFT's curvature along a direction that the optimiser's model gave, so its size is roughly a lower limit. Stiff vibrations are the harmonic ones above 1300 cm⁻¹, of the atoms around the reacting bonds alone. A slab's gap and edges are those of the whole thin slab at its k-points, surface states and underside included, so they aren't the material's own. Where a molecule has no bound empty level, its LUMO is a state of its box. The dipole is the whole cell's, and is positive where its positive end is on top. Bader's charges are from VASP's smooth valence density, in basins that critic2 found, and in tests lay up to 0.23 e from those of our DFT code (about 6% of Si's, and 10% of H's). ", "in_order": [{"state": "the surface before the step", "is": "a minimum", "lengths_Å": {"O57–H101": 3.2, "N97–H101": 1.02, "Si81–O57": 1.63}, "stiff_vibrations_per_cm": [1560, 1594, 3431, 3468, 3578, 3613], "bonded_neighbours_Å": {"O57": "Si53 1.61, Si81 1.63", "Si81": "O78 1.62, O85 1.62, O57 1.63, N109 1.71", "N97": "H105 1.01, H101 1.02, Si73 1.71", "H101": "N97 1.02"}, "bader_charges_e": {"O57": -1.63, "Si81": 3.21, "N97": -1.69, "H101": 0.49}, "gap_eV": {"r²SCAN+rVV10": 5.43, "HSE06-D3(BJ)": 6.05}, "band_edges_from_the_vacuum_eV": {"r²SCAN+rVV10": {"highest_filled": -5.93, "lowest_empty": -0.5}, "HSE06-D3(BJ)": {"highest_filled": -6.7, "lowest_empty": -0.64}}, "dipole_e_Å": 1.29, "angles_deg": {"Si81–O57–Si53": 138}}, {"state": "the arriving gas", "is": "a molecule of HF", "lengths_Å": {"F121–H122": 0.92}, "stiff_vibrations_per_cm": [4055], "bonded_neighbours_Å": {"F121": "H122 0.92", "H122": "F121 0.92"}, "bader_charges_e": {"F121": -0.77, "H122": 0.77}, "homo_lumo_gap_eV": {"r²SCAN+rVV10": 9.72, "HSE06-D3(BJ)": 10.73}}, {"state": "the adsorbed complex", "is": "a minimum off the path, the lowest that was found with the gas whole, which may lie at another site", "energy_eV": -0.75, "lengths_Å": {"F121–H122": 1.02, "H122–N110": 1.49, "F121–H113": 1.97}, "stiff_vibrations_per_cm": [1571, 1591, 2272, 3431, 3455, 3567, 3574], "bonded_neighbours_Å": {"N110": "H118 1.02, H114 1.03, Si82 1.74", "H113": "N109 1.02", "F121": "H122 1.02", "H122": "F121 1.02"}, "bader_charges_e": {"N110": -1.6, "H113": 0.49, "F121": -0.81, "H122": 0.7, "sum over the atoms from the gas": -0.11}, "gap_eV": {"r²SCAN+rVV10": 5.19, "HSE06-D3(BJ)": 5.81}, "dipole_e_Å": 0.97}, {"state": "the path's start", "is": "a minimum", "energy_eV": -0.58, "lengths_Å": {"Si81–F121": 4.13, "N97–H122": 1.52, "O57–H101": 3.98, "F121–H122": 1.01, "N97–H101": 1.02, "Si81–O57": 1.63}}, {"state": "saddle 1", "is": "a saddle", "energy_eV": 0.15, "lengths_Å": {"Si81–F121": 2.11, "N97–H122": 1.17, "O57–H101": 3.53, "F121–H122": 1.32, "N97–H101": 1.03, "Si81–O57": 1.65}, "angles_deg": {"H122–F121–Si81": 116, "O57–Si81–F121": 81, "F121–H122–N97": 178, "H101–N97–H122": 107, "N97–H101–O57": 78, "Si81–O57–H101": 89}, "imaginary_wavenumber_per_cm": 223, "bonded_neighbours_Å": {"O57": "Si53 1.59, Si81 1.65", "Si81": "O78 1.64, O57 1.65, O85 1.67, N109 1.71, F121 2.11", "N97": "H105 1.02, H101 1.03, H122 1.17, Si73 1.81", "H101": "N97 1.03", "F121": "Si81 2.11", "H122": "N97 1.17"}, "bader_charges_e": {"O57": -1.62, "Si81": 3.23, "N97": -1.57, "H101": 0.51, "F121": -0.81, "H122": 0.61, "sum over the atoms from the gas": -0.2}, "gap_eV": {"r²SCAN+rVV10": 4.9, "HSE06-D3(BJ)": 5.55}, "dipole_e_Å": 1.12}, {"state": "intermediate 1", "is": "a minimum", "energy_eV": 0.1, "lengths_Å": {"Si81–F121": 1.84, "N97–H122": 1.07, "O57–H101": 3.56, "F121–H122": 1.63, "N97–H101": 1.03, "Si81–O57": 1.67}}, {"state": "intermediate 2", "is": "a minimum", "energy_eV": 0.1, "lengths_Å": {"Si81–F121": 1.84, "N97–H122": 1.02, "O57–H101": 2.77, "F121–H122": 3.16, "N97–H101": 1.07, "Si81–O57": 1.67}}, {"state": "saddle 2", "is": "a saddle", "energy_eV": 0.62, "lengths_Å": {"Si81–F121": 1.68, "N97–H122": 1.01, "O57–H101": 1.0, "F121–H122": 3.17, "N97–H101": 1.89, "Si81–O57": 2.0}, "angles_deg": {"H122–F121–Si81": 128, "O57–Si81–F121": 78, "F121–H122–N97": 83, "H101–N97–H122": 110, "N97–H101–O57": 150, "Si81–O57–H101": 105}, "stiff_vibrations_per_cm": [1333, 1569, 1571, 3054, 3476, 3577, 3586, 3685], "bonded_neighbours_Å": {"O57": "H101 1.00, Si53 1.68, Si81 2.00", "Si81": "O78 1.63, O85 1.67, O57 2.00, F121 1.68, N109 1.71", "N97": "H122 1.01, H105 1.02, Si73 1.72", "H101": "O57 1.00", "F121": "Si81 1.68", "H122": "N97 1.01"}, "bader_charges_e": {"O57": -1.53, "Si81": 3.23, "N97": -1.64, "H101": 0.68, "F121": -0.87, "H122": 0.46, "sum over the atoms from the gas": -0.41}, "gap_eV": {"r²SCAN+rVV10": 4.93, "HSE06-D3(BJ)": 5.57}, "dipole_e_Å": 0.98}, {"state": "the path's end", "is": "a minimum", "energy_eV": -0.32, "lengths_Å": {"Si81–F121": 1.6, "N97–H122": 1.01, "O57–H101": 0.97, "F121–H122": 3.92, "N97–H101": 2.76, "Si81–O57": 3.1}, "stiff_vibrations_per_cm": [1565, 1572, 3507, 3519, 3610, 3629, 3751], "bonded_neighbours_Å": {"O57": "H101 0.97, Si53 1.62", "Si81": "F121 1.60, O78 1.60, O85 1.61, N109 1.70", "N97": "H122 1.01, H105 1.01, Si73 1.70", "H101": "O57 0.97", "F121": "Si81 1.60", "H122": "N97 1.01"}, "bader_charges_e": {"O57": -1.45, "Si81": 3.23, "N97": -1.68, "H101": 0.65, "F121": -0.85, "H122": 0.46, "sum over the atoms from the gas": -0.4}, "gap_eV": {"r²SCAN+rVV10": 5.12, "HSE06-D3(BJ)": 5.8}, "dipole_e_Å": 1.09}]}, "structures": {"about": "Positions in Å of the reacting groups and the atoms that hold them, with the vacuum along +z. The minima and saddles are r²SCAN+rVV10's. The slab is periodic in its plane, so two bonded atoms may be printed a cell apart.", "the path's start": "Si53 6.37 9.95 11.34; O57 5.34 11.13 11.71; Si73 5.03 7.33 12.36; O78 3.84 13.12 12.41; Si81 5.17 12.29 12.85; O85 6.45 13.29 12.86; N97 5.12 7.81 14.04; H101 6.05 8.17 14.26; H105 4.98 7.00 14.65; N109 5.11 11.63 14.40; F121 3.46 9.34 15.17; H122 4.10 8.76 14.65", "saddle 1": "Si53 6.42 9.91 11.30; O57 5.44 11.07 11.76; Si73 4.99 7.39 12.20; O78 3.81 12.95 12.53; Si81 5.13 12.10 13.01; O85 6.36 13.22 12.82; N97 4.96 8.28 13.77; H101 5.92 8.46 14.09; H105 4.49 7.76 14.51; N109 5.51 11.86 14.67; F121 3.87 10.51 13.58; H122 4.43 9.32 13.66", "saddle 2": "Si53 6.65 9.68 11.34; O57 5.50 10.51 12.24; Si73 5.18 7.24 12.25; O78 4.26 13.02 12.22; Si81 5.27 12.23 13.24; O85 6.78 12.58 12.59; N97 5.07 8.16 13.70; H101 5.04 9.83 12.80; H105 5.90 8.20 14.27; N109 5.63 12.96 14.74; F121 4.16 11.22 13.98; H122 4.24 8.07 14.27", "the path's end": "Si53 6.34 9.76 11.29; O57 5.09 10.74 11.62; Si73 5.06 7.30 12.34; O78 3.75 13.22 12.39; Si81 4.90 13.20 13.50; O85 6.39 13.30 12.88; N97 5.09 8.14 13.82; H101 4.56 10.43 12.36; H105 5.99 8.31 14.24; N109 4.51 14.38 14.65; F121 4.87 11.81 14.28; H122 4.40 7.93 14.52"}, "notes_on_the_results": {"doubts": ["Its top sheet keeps the crystal's tilts. In r²SCAN+rVV10 another pattern of tilts is lower, by 9 meV for each NH₂."]}, "run_times": ["search for the lowest product with the learned potential PET-MAD and D3(BJ), 2 runs (122 atoms): 495 to 693 s each on 16 vCPUs (AMD EPYC, Intel Xeon).", "search for the step's paths with the learned potential PET-MAD and D3(BJ) (122 atoms): 3,419 s on 16 vCPUs (Intel Xeon).", "starts for a second search with the learned potential PET-MAD and D3(BJ) (122 atoms): 567 s on 8 vCPUs (AMD EPYC).", "searches for saddles and their ends with a learned potential, and not DFT (122 atoms): 115 s on one shared H100.", "single points on a second search's paths with the learned potential PET-MAD and D3(BJ) (122 atoms): 330 s on 4 vCPUs (AMD EPYC).", "first guesses at the step's saddles with the learned potential PET-MAD and D3(BJ) (122 atoms): 424 s on 16 vCPUs (AMD EPYC).", "relaxations with a learned potential, and not DFT (122 atoms): 42 s on one shared H100.", "checks of the proposed structures with the learned potential PET-MAD and D3(BJ) (122 atoms): 39 s on 8 vCPUs (AMD EPYC).", "search for adsorbed complexes with the learned potential PET-MAD and D3(BJ) (122 atoms): 414 s on 16 vCPUs (Intel Xeon).", "single points of a molecule or a capped cluster in HSE06-D3(BJ), ωB97M-V, r²SCAN+rVV10, in a triple-zeta basis, in PySCF, 6 runs (2 to 21 atoms): 10 to 180 s each on 8 vCPUs (AMD EPYC, Intel Xeon).", "CCSD(T) of a molecule or a capped cluster in a triple-zeta basis, with MP2 in a quadruple-zeta one, in PySCF, 5 runs (19 to 21 atoms): 520 to 1,682 s each on 16 vCPUs (AMD EPYC, Intel Xeon).", "CCSD(T) of a molecule or a capped cluster in a triple-zeta basis, with MP2 in a quadruple-zeta one, in PySCF (2 atoms): 10 s on 8 vCPUs (AMD EPYC)."]}